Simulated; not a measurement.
{"formula": "Y3Te2S", "space_group": "I4/mmm", "property": "plasma frequency and Fermi velocity", "method": {"name": "r²SCAN+rVV10", "program": "The DFT code and BoltzTraP2 26.3.1", "known_error": "In our tests on 28 metals, its plasma frequencies missed the measured ones by 13% in the median and were mostly too high, most of all in the magnets Fe and FeSn, at 1.7 and 2.6 times the measured."}, "notes": ["BoltzTraP2 interpolated the bands from 157 irreducible k-points. The sums over the Fermi surface are at 300 K, without spin–orbit coupling. The plasma frequency is Drude's, unscreened. All electrons are taken to have one mean free path λ, which isn't calculated. Correlations that make electrons heavier are left out."], "structure": {"cell": {"a": 4.156, "c": 18.41}, "sites": [["Y", "2a", 0, 0, 0], ["Y", "4e", 0, 0, 0.3589], ["Te", "4e", 0, 0, 0.1741], ["S", "2b", 0, 0, 0.5]], "relaxed_in": "r²SCAN+rVV10", "starting_structure": "a calculated one from the Alexandria database"}, "values": {"plasma_frequency_eV": 3.9, "rms_fermi_velocity_1e5_m_per_s": 6.49, "resistivity_times_mean_free_path_1e-16_ohm_m2": 23.5, "lowest_plasma_frequency_eV": 1.06, "highest_plasma_frequency_eV": 4.71, "resistivity_times_mean_free_path_along_best_axis_1e-16_ohm_m2": 16.3, "resistivity_times_mean_free_path_along_worst_axis_1e-16_ohm_m2": 194}, "ground_state": {"method": "r²SCAN+rVV10", "program": "dft", "energy_above_hull_meV_per_atom": 94, "magnetic_order": "none"}, "notes_on_the_results": {"notes": ["The plasma frequency is 4.71 eV in the ab plane and 1.06 along c, with a root mean square of 3.90. On their own k-mesh, these sums have 0.37 states per eV and atom at the Fermi level.", "The resistivity times λ is 16.3 × 10⁻¹⁶ Ω m² in the ab plane and 194 along c, with a harmonic mean of 23.5."]}, "run_times": {"this_property": ["r²SCAN+rVV10 single point with band energies (6 atoms, 400 k-points, bands at 60 k-points): 14 s on 4 vCPUs (Intel Xeon).", "r²SCAN+rVV10 single point with band energies, 2 runs (6 atoms, 400 k-points): 6 s (bands at 157 k-points) and 11 s (bands at 320 k-points) on 16 vCPUs (Intel Xeon).", "BoltzTraP2, band interpolation and Boltzmann transport, 2 runs (6 atoms, 5 bands): 4 s (157 irreducible k-points) and 6 s (60 irreducible k-points) on 4 vCPUs (Intel Xeon).", "Together these used 6.1 vCPU-minutes."]}}